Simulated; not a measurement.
{"formula": "PtZnGe", "space_group": "F-43m", "property": "plasma frequency and Fermi velocity", "method": {"name": "r²SCAN", "program": "The DFT code and BoltzTraP2 26.3.1", "known_error": "In our tests on 28 metals, its plasma frequencies missed the measured ones by 13% in the median and were mostly too high, most of all in the magnets Fe and FeSn, at 1.7 and 2.6 times the measured."}, "notes": ["BoltzTraP2 interpolated the bands from 145 irreducible k-points. The sums over the Fermi surface are at 300 K, without spin–orbit coupling. The plasma frequency is Drude's, unscreened. All electrons are taken to have one mean free path λ, which isn't calculated. Correlations that make electrons heavier are left out."], "structure": {"cell": {"a": 5.917}, "sites": [["Pt", "4a", 0, 0, 0], ["Zn", "4c", 0.25, 0.25, 0.25], ["Ge", "4d", 0.75, 0.75, 0.75]], "relaxed_in": "r²SCAN", "starting_structure": "a calculated one from the Alexandria database"}, "values": {"plasma_frequency_eV": 7.93, "rms_fermi_velocity_1e5_m_per_s": 10.3, "resistivity_times_mean_free_path_1e-16_ohm_m2": 8.2}, "ground_state": {"method": "r²SCAN", "program": "dft", "energy_above_hull_meV_per_atom": 31, "magnetic_order": "none"}, "notes_on_the_results": {"notes": ["On their own k-mesh, these sums have 0.39 states per eV and atom at the Fermi level."]}, "run_times": {"this_property": ["r²SCAN single point with band energies, 3 runs (3 atoms, 1,024 k-points): from 7 s (bands at 56 k-points) to 13 s (bands at 320 k-points) on 4 vCPUs (AMD EPYC), summing to 29 s.", "BoltzTraP2, band interpolation and Boltzmann transport, 2 runs (3 atoms, 3 bands): 8 s (56 irreducible k-points) and 9 s (145 irreducible k-points) on 4 vCPUs (AMD EPYC).", "Together these used 3.1 vCPU-minutes."]}}